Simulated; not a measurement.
{"formula": "Ru(NH3)2(NO)Cl3", "space_group": "P2_1/c", "property": "Mössbauer parameters", "of": {"nucleus": "99Ru"}, "method": {"name": "r²SCAN+rVV10", "program": "dft", "known_error": "In our tests its isomer shifts missed 11 measured ones by 0.06 mm/s on average, of a range of 1.9."}, "notes": ["The parameters are for atoms at rest. Velocities are for the γ ray of 89.4 keV. The coupling is eQVzz, for the excited level's tabulated quadrupole moment Q of +231 mb (Stone, IAEA, INDC(NDS)-0833, 2021).", "The isomer shift is against Ru metal, from the density at the nucleus by a straight line that is fitted to the measured shifts of 11 sites. Four of those are complex ions, which we calculated in salts of our own choice. We haven't compared this nucleus's calculated couplings with measured ones.", "The remaining notes are on the crystal's structure and ground state.", "In a crystal of molecules, the gap in r²SCAN+rVV10 was typically 35 to 45% narrower than by G₀W₀ in our tests."], "values": {"sites": {"Ru": {"isomer_shift_mm_per_s": -0.25, "quadrupole_coupling_mm_per_s": 0.66, "Vzz_1e21_V_per_m2": 8.51, "asymmetry": 0.28, "Vzz_axis": "towards a neighbouring N"}}}, "structure": {"cell": {"a": 6.633, "b": 11.157, "c": 11.005, "beta": 119.87}, "sites": [["Ru", "4e", 0.1896, 0.2417, 0.3435], ["O", "4e", 0.4653, 0.5774, 0.5938], ["N", "4e", 0.0369, 0.6937, 0.8587], ["N", "4e", 0.332, 0.1129, 0.2676], ["N", "4e", 0.3997, 0.1517, 0.8778], ["H", "4e", 0.003, 0.1074, 0.6301], ["H", "4e", 0.0349, 0.7449, 0.9354], ["H", "4e", 0.2013, 0.6931, 0.8723], ["H", "4e", 0.2064, 0.0545, 0.201], ["H", "4e", 0.4568, 0.0631, 0.3474], ["H", "4e", 0.4031, 0.1519, 0.2137], ["Cl", "4e", -0.001, 0.1243, 0.9214], ["Cl", "4e", 0.1072, 0.6013, 0.2029], ["Cl", "4e", 0.4136, 0.1548, 0.574]], "relaxed_in": "r²SCAN+rVV10", "starting_structure": "a calculated one from the Materials Project"}, "ground_state": {"method": "r²SCAN+rVV10", "program": "dft", "energy_above_hull_meV_per_atom": 63, "magnetic_order": "none"}, "notes_on_the_results": {"notes": ["By Löwdin's projections, Ru's d orbitals hold 6.65 electrons, and dxy + dx²−y² − (dxz + dyz)/2 − dz² is +0.52, with z along the axis of Vzz. These counts move charge from anions to cations, so they compare only between sites with like neighbours, and to about 0.03 electron. A positive imbalance makes Vzz more positive, but uneven p orbitals, which aren't counted, often outweigh it."]}, "run_times": {"this_property": ["r²SCAN+rVV10 single point with electric field gradients (56 atoms, 60 k-points): 14 s on 16 vCPUs (AMD EPYC).", "r²SCAN+rVV10 single point (56 atoms, 60 k-points): 43 s on 16 vCPUs (Intel Xeon).", "Together these used 15 vCPU-minutes."]}}